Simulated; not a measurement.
{"formula": "Ti8CN7", "space_group": "Fm-3m", "property": "Bader charges", "method": {"name": "r²SCAN, with Bader's analysis of the density", "program": "our DFT code", "known_error": "In our tests on over 100 crystals, our DFT code's and VASP's mean charges of an element differed by 0.01 e in the median, and by about 0.3 e at most, in perchlorates, where our DFT code's match a calculation with all the electrons."}, "notes": ["A Bader charge is not an oxidation state: in a salt it's usually smaller, and in an alloy it also counts how the atoms share the space.", "Our own script averages the atoms' charges, and gives any maximum of the density on a bond between two like atoms of a non-metal or metalloid to those atoms.", "Electrons between the atoms, as in an electride, count as an atom's unless the density has a maximum there."], "structure": {"cell": {"a": 8.488}, "sites": [["Ti", "8c", 0.25, 0.25, 0.25], ["Ti", "24e", 0.2475, 0, 0], ["C", "4a", 0, 0, 0], ["N", "4b", 0.5, 0.5, 0.5], ["N", "24d", 0, 0.25, 0.25]], "relaxed_in": "r²SCAN", "starting_structure": "an ordered model of a disordered alloy, made by putting other elements into a structure from the Materials Project or the Crystallography Open Database and relaxing it with the learned potential PET-OMat"}, "values": {"mean_charges_e": {"Ti": 1.84, "C": -1.98, "N": -1.82}, "mean_basin_volumes_Å3": {"Ti": 7.7, "C": 12.0, "N": 11.3}}, "ground_state": {"method": "r²SCAN", "program": "our DFT code", "energy_above_hull_meV_per_atom": 1, "magnetic_order": "none"}, "run_times": {"this_property": ["Our DFT code, r²SCAN single point with Bader charges (16 atoms, 11×11×11 k-mesh): 28 s on 4 vCPUs (Intel Xeon)."]}}